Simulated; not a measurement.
{"formula": "Mo3Te4Se2", "space_group": "P-6m2", "property": "refractive index and optical absorption", "method": {"name": "r²SCAN+rVV10 by independent particles, moved to HSE06's gap, without excitons, local fields, phonons or spin–orbit coupling", "program": "dft", "known_error": "In our tests on 54 crystals with direct gaps over 1.2 eV, it missed the refractive index measured below the gap by 3% on average, while Abbe numbers were about a quarter too high, and absorption near the edge was often only half the measured."}, "notes": ["Local fields would lower the index and the absorption most for light polarised perpendicular to its layers. In our tests on four layered semiconductors, that index less the one within the layers was 0.2 to 0.6 too high, so a large birefringence may be half the real one, and a small one many times too small or of the wrong sign. If p, d or f levels of Te form a band edge, spin–orbit coupling mixes them, which can brighten a weak or forbidden transition, though not one that parity forbids, and can shrink the spread between polarisations.", "The remaining notes are on the crystal's structure and ground state.", "With spin–orbit coupling a gap in r²SCAN+rVV10 is usually too narrow, so it needn't be nearer the real one than the gap without."], "caution": "Some of these results are doubtful; see the notes after them.", "structure": {"cell": {"a": 3.457, "c": 21.454}, "sites": [["Mo", "1a", 0, 0, 0], ["Mo", "2h", "1/3", "2/3", 0.3162], ["Te", "2g", 0, 0, 0.2311], ["Te", "2g", 0, 0, 0.4014], ["Se", "2h", "1/3", "2/3", 0.0751]], "relaxed_in": "r²SCAN+rVV10", "starting_structure": "a calculated one from the Alexandria database"}, "values": {"refractive_index_at_long_wavelengths": 3.8, "electronic_permittivity": 14.5, "refractive_index_at_589_nm": 4.87, "refractive_index_at_589_nm_by_polarisation": {"across c": 5.34, "along c": 3.82}, "birefringence_at_long_wavelengths": 0.882, "birefringence_at_589_nm": 1.517, "abbe_number": null, "onset_of_direct_absorption_at_1_per_μm_eV": 1.39, "onset_above_band_gap_eV": 0.75, "onset_of_direct_absorption_at_10_per_μm_eV": 1.65, "direct_absorption_at_589_nm_per_μm": 25, "efficiency_of_an_ideal_solar_cell_0.5_μm_thick_by_direct_absorption_percent": 11.4}, "ground_state": {"method": "r²SCAN+rVV10", "program": "dft", "energy_above_hull_meV_per_atom": 39, "magnetic_order": "none"}, "notes_on_the_results": {"notes": ["Every transition is moved up by 0.23 eV, which makes the least direct gap 0.64 eV, as in HSE06. That is also its band gap.", "The transition across r²SCAN+rVV10's least direct gap, at H, is forbidden or nearly so: its Kane energy 2|p|²/m is under 0.01 eV. The first transition at that point whose mean Kane energy is 1 eV or more lies 0.77 eV higher.", "Direct absorption that is under 1 per μm, but can still matter in a thick piece, begins at the least direct gap of 0.64 eV.", "Some polarisation reaches 1 per μm at 1.39 eV, and at 1.80 eV all of them do, a spread of 0.41 eV. By axis, it is first reached at 1.39 eV across c and 1.80 eV along c.", "Up to 8 eV, the mean ε₂, smoothed by 0.1 eV, has peaks of 15 at 2.2 eV and 16 at 4.4 eV.", "Light of 589 nm lies above the direct gap, so the index there is the real part of a complex one, which we haven't tested and which can change fast with the wavelength. The mean index doesn't rise from 656 nm to 486, where it is 4.84 and 3.93, so it has no Abbe number.", "Sunlight (AM1.5G) offers 61.1 mA/cm² above the band gap of 0.64 eV, of which a film 500 nm thick on a mirror, with no reflection at its front, absorbs 34.8. With only the radiative loss of a perfect absorber with that gap, a film's efficiency would be 11.4%.", "Spin–orbit coupling, which is left out, narrows the least direct gap by 0.20 eV, and may move the onsets by as much. A solar cell's efficiency could be far from this one.", "The onsets share the error of HSE06's gap. In our tests on 27 semiconductors to which it gave under 1 eV, HSE06 missed the measured gap by 0.2 eV on average.", "The remaining notes are on the crystal's structure and ground state.", "In r²SCAN+rVV10, a gap as narrow as this crystal's is often half the real one, or less."]}, "run_times": {"this_property": ["HSE06 single point with band energies (9 atoms, 128 k-points, bands at 3 k-points): 60 s on 16 vCPUs (AMD EPYC).", "HSE06 single point (9 atoms, 128 k-points): 35 s on 16 vCPUs (AMD EPYC).", "r²SCAN+rVV10 single point with independent-particle optics, 2 runs (9 atoms, 200 k-points): 40 s (1 k-point for the optics, 27 empty bands) and 10 min (57 empty bands, k·p interpolation between the k-points) on 4 vCPUs (AMD EPYC).", "Together these used 68 vCPU-minutes."]}}